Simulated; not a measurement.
{"formula": "SrBi2Ta2O9", "space_group": "Aea2", "property": "large polarons", "method": {"name": "r²SCAN, by Fröhlich's model and Feynman's solution of it, from the band masses, the Born charges and the vibrations at Γ", "program": "dft", "known_error": "In our tests on six simple semiconductors and halides, the electrons' coupling lay within 20% of the value that follows from measurements in five (listed by Devreese, arXiv:cond-mat/0004497) and was half of it in CuCl (whose measured phonon we took from memory), and holes, edges of d or f bands and compounds of Pb, Bi or Po weren't tested."}, "notes": ["Spin–orbit coupling is left out. Where the edge is made of the p, d or f levels of Bi or Ta, it can change a mass severalfold, and the other values change with the mass.", "Masses are in electron masses, at the polar phonons' energy from each band edge, and α is the Fröhlich coupling. The model leaves out short-range forces, which can trap a carrier whatever its α.", "Here k is in the reciprocal vectors of the cell that is given."], "caution": "Some of these results are doubtful; see the notes after them.", "values": {"electron_frohlich_coupling": null, "electron_polaron_binding_meV": null, "electron_polaron_mass_m_e": null, "hole_frohlich_coupling": null, "hole_polaron_binding_meV": null, "hole_polaron_mass_m_e": null, "mean_longitudinal_polar_phonon_meV": null}, "structure": {"cell": {"a": 5.554, "b": 25.159, "c": 5.585}, "sites": [["Sr", "4a", 0, 0, 0], ["Bi", "8b", 0.0064, 0.2003, 0.1081], ["Ta", "8b", 0.0004, 0.0833, 0.5016], ["O", "4a", 0, 0, 0.4866], ["O", "8b", 0.0113, 0.158, 0.477], ["O", "8b", 0.2385, 0.424, 0.7305], ["O", "8b", 0.2406, 0.0744, 0.7507], ["O", "8b", 0.2455, 0.2501, 0.8035]], "relaxed_in": "r²SCAN", "starting_structure": "a calculated one from the Alexandria database"}, "ground_state": {"method": "r²SCAN", "program": "dft", "energy_above_hull_meV_per_atom": 5, "magnetic_order": "none"}, "notes_on_the_results": {"notes": ["A vibration at Γ is imaginary, at 49i cm⁻¹, so the crystal would distort. That vibration's kinetic energy is 93% O.", "ε∞ is 5.11. What follows is for the undistorted crystal, and leaves out any vibration that stays imaginary with the long wave's own field. By the others, 1/ε∞ − 1/ε₀, as a mean over directions, is 0.178. The longitudinal polar modes that screen most lie between 43 and 97 meV. Of all this, only ε∞ counts as a value.", "Electrons, at Γ: the conductivity mass is 0.55, and α uses ⟨√m⟩² = 0.73. Summed over the polar modes, α is 2.39, and with a mean phonon of 62 meV the length √(ħ/2mω) is 9.2 Å. The polaron is bound by 152 meV, and its mass is 1.2. With the band's anisotropy, the coupling is taken to add to the polaron's mass as α = 3.55 would in a round band. By direction and band, the masses run from about 0.33 to 15 or more, so one mass stands for them only roughly. None of these numbers for the electrons counts as a value, since the crystal would distort.", "Holes, at the zone-boundary point k = (0.5, 0.5, 0.5): the conductivity mass is 2.4, and α uses ⟨√m⟩² = 4.9, over 2 bands. Summed over the polar modes, α is 6.19, and with a mean phonon of 62 meV the length √(ħ/2mω) is 3.5 Å. The polaron is bound by 432 meV, and its mass is 35. With the band's anisotropy, the coupling is taken to add to the polaron's mass as α = 7.00 would in a round band. The bands' mixing, which is left out, would make the polaron heavier. By direction and band, the masses run from about 1.1 to 150 or more, so one mass stands for them only roughly. The polaron's binding and mass are unsure, since so strongly coupled a carrier may well trap itself and hop, which a large polaron's model doesn't describe. None of these numbers for the holes counts as a value, since the crystal would distort, and since in r²SCAN another valley at Γ, or a flat stretch of the band, lies within 0.05 eV of their edge, and the model leaves that out.", "The remaining notes are on the crystal's structure and ground state.", "The crystal lies 5 meV per atom above another structure of this formula, a measured one (COD 1525918) in space group Cmc2_1.", "Without spin–orbit coupling, a wide gap in r²SCAN of an oxide of Bi is typically within about 10% of the measured edge of absorption."]}, "run_times": {"this_property": ["r²SCAN DFPT Γ-point phonons, permittivity and Born charges with their ground state (28 atoms, 48 k-points, further k-points of its own for the field's response): 2.6 min on 16 vCPUs (AMD EPYC).", "r²SCAN single point with band energies, 2 runs (28 atoms, 32 k-points): 28 s (bands at 56 k-points) and 50 s (bands at 105 k-points) on 16 vCPUs (AMD EPYC).", "r²SCAN single point with band energies, 2 runs (28 atoms, 32 k-points, bands at 4 k-points): 23 to 24 s each on 4 vCPUs (AMD EPYC).", "Together these used 66 vCPU-minutes."]}}